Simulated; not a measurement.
{"formula": "CaAu8In2", "space_group": "C2/m", "property": "band gap", "method": {"name": "HSE06, without phonons or spin–orbit coupling", "program": "dft", "known_error": "In our tests HSE06 closed several narrow gaps, of up to 0.3 eV, and an optical one of 0.75 eV. A zero can also be false where the real crystal has a lower symmetry."}, "structure": {"cell": {"a": 15.513, "b": 4.135, "c": 6.836, "beta": 107.56}, "sites": [["Ca", "2a", 0, 0, 0], ["Au", "4i", 0.0944, 0, 0.4595], ["Au", "4i", 0.1769, 0, 0.9167], ["Au", "4i", 0.3567, 0, 0.7939], ["Au", "4i", 0.4589, 0, 0.2768], ["In", "4i", 0.2807, 0, 0.3402]], "relaxed_in": "r²SCAN", "starting_structure": "a calculated one from the Alexandria database"}, "values": {"band_gap_eV": 0.0, "band_gap_with_spin_orbit_eV": null}, "ground_state": {"method": "r²SCAN", "program": "dft", "energy_above_hull_meV_per_atom": 64, "band_gap_eV": 0.0, "band_gap_with_spin_orbit_eV": 0.0, "magnetic_order": "none"}, "notes_on_the_results": {"notes": ["HSE06 with spin–orbit coupling wasn't run, since so plain a metal would have no gap with it either."]}, "run_times": {"this_property": ["HSE06 single point with band energies (11 atoms, 80 k-points, bands at 12 k-points): 29 s on 16 vCPUs (AMD EPYC)."]}}